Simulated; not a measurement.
{"formula": "LaCu4P3", "space_group": "P4/mmm", "property": "relaxed structure and formation energy", "method": {"name": "r²SCAN", "program": "dft", "known_error": "On compounds other than oxides and halides in our tests, it missed measured formation enthalpies by 0.06 eV per atom and volumes by 1.6% on average. Its competing phases and elements may have used any of our builds. Put on one zero, their energies agreed within 0.13 meV per atom in nine of ten, but about one magnetic run in fifty ended in another state."}, "notes": ["A learned potential took the relaxation's first steps, and DFT finished it. No distortion of lower symmetry was looked for, except any that an order of spins or orbitals brings, so the crystal may be unstable against one.", "The hull is built from a list of measured and predicted phases of these elements, in the same method. Most of those were relaxed by a learned potential and then loosely by DFT, which in a few left the potential's cell as it was.", "In our tests the cohesive energies of 22 transition metals missed by 0.4 eV per atom on average, and a compound carries its elements' errors in proportion.", "The states at the Fermi level are averaged over about 0.1 eV.", "A label such as P1 counts that element's sites, in the structure's order.", "The formation energy is relative to double hcp La, fcc Cu and black P (measured enthalpies usually start from red P or else from white P, which lies higher)."], "values": {"formation_energy_eV_per_atom": -0.563, "energy_above_hull_meV_per_atom": 10, "cohesive_energy_eV_per_atom": 4.27, "band_gap_eV": 0.0, "states_at_fermi_level_per_eV_per_atom": 0.36, "unenhanced_sommerfeld_coefficient_mJ_per_K2_per_mol_of_atoms": 0.84, "density_g_per_cm3": 6.39, "volume_Å3_per_atom": 15.78, "magnetic_order": "none", "dimensions_of_bonding": 3, "is_polar": false, "nearest_neighbours_Å": {"Cu–P": 2.33, "La–P": 3.14}, "neighbours": {"La": "8 P at 3.14 Å, 8 Cu at 3.44 Å and 4 La at 3.87 Å [distorted LaP₈ cube]", "Cu": "4 P (2 at 2.33 and 2 at 2.37 Å), 5 Cu at 2.74 Å and 2 La at 3.44 Å [CuP₄ tetrahedron]", "P1": "8 Cu at 2.37 Å", "P2": "4 Cu at 2.33 Å and 4 La at 3.14 Å"}, "lowest_mixture_of_other_formulas": [{"formula": "La5Cu19P12", "space_group": "Cm", "share_of_atoms": 0.865, "formation_energy_eV_per_atom": -0.617, "structure_is_by_analogy": true}, {"formula": "CuP2", "space_group": "P2_1/c", "share_of_atoms": 0.115, "formation_energy_eV_per_atom": -0.169, "structure_is_from": "the Materials Project"}, {"formula": "LaCuP2", "space_group": "Pnma", "share_of_atoms": 0.019, "formation_energy_eV_per_atom": -1.028, "structure_is_by_analogy": true}], "energy_above_that_mixture_meV_per_atom": 10}, "measured": ["Measured on LaCu4P3 (P4/nmm): volume 15.40 Å³/atom (90 K, diffraction)."], "structure": {"cell": {"a": 3.871, "c": 8.427}, "sites": [["La", "1a", 0, 0, 0], ["Cu", "4i", 0, 0.5, 0.3377], ["P", "1b", 0, 0, 0.5], ["P", "2h", 0.5, 0.5, 0.1832]], "relaxed_in": "r²SCAN", "before_relaxation": {"source": "a calculated one from the Alexandria database", "space_group": "P4/mmm", "cell": {"a": 3.918, "c": 8.278}, "sites": [["La", "1a", 0, 0, 0], ["Cu", "4i", 0, 0.5, 0.3341], ["P", "1b", 0, 0, 0.5], ["P", "2h", 0.5, 0.5, 0.1757]]}}, "notes_on_the_results": {"notes": ["Through its 8 P, La shares faces with 4 La, edges with 4 La and 8 Cu, and corners with 16 Cu. Through its 4 P, Cu shares edges with 2 La and 5 Cu, and corners with 4 La and 10 Cu (Cu–P–Cu 109 to 180°).", "Another structure of this formula, a measured one (COD 4341413) in space group P4/nmm, lies 1 meV per atom above the crystal, which counts as a tie, and its volume is about 2% smaller.", "No lower state came from starting with parallel spins."]}, "run_times": {"relaxation_and_ground_state": ["The learned potential PET-MAD, first guess at the structure, which DFT may not use (8 atoms): 14 s on 4 vCPUs (AMD EPYC).", "r²SCAN single point, 5 runs (8 atoms): from 6 s (294 k-points, light settings) to 12 s (648 k-points) on 4 vCPUs (AMD EPYC), summing to 47 s.", "r²SCAN relaxation (8 atoms, 294 k-points, 6 steps): 13 s on 4 vCPUs (AMD EPYC).", "r²SCAN single point with band energies (8 atoms, 384 k-points, bands at 178 k-points): 17 s on 4 vCPUs (AMD EPYC).", "Together these used 6.1 vCPU-minutes."]}}